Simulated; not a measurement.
{"formula": "CoGa2TeO6", "space_group": "C2/c", "property": "magnetic ordering temperature, exchange couplings and magnons", "method": {"name": "r²SCAN+U (U = 2.3 eV on Co) fit to collinear orders' energies, with a classical Monte Carlo", "program": "The DFT code and UppASD 6.0.2", "known_error": "On oxides and fluorides with a U it was mostly too low, and came within a quarter of the measured ordering temperature for 7 of 9 in our first test but only 1 of 11 in a second, where it gave 0.1 to 2 times the measured one, and it was far too high for a ferromagnetic iodide."}, "notes": ["These values belong to the calculated collinear order, which may well not be the real one, and another order would have others.", "The couplings are from the energies of collinear orders, with the relaxed crystal held. 14 runs were made, in cells of up to 40 atoms. The k-meshes have 24 to 48 points.", "The model leaves out anisotropy, which can hold a collinear order against a small gain.", "The Curie–Weiss temperature is much rougher than an ordering temperature, and can have the wrong sign where couplings compete.", "A coupling's neighbours are the number of such pairs that an atom of its first site has, on average.", "With the same couplings, quantum spins S would have mean-field and Curie–Weiss temperatures (S + 1)/S times as large as these classical ones.", "With a U the couplings and magnons may still be too strong. Classical spins order too low, which can hide that in the temperature.", "The values leave out spin–orbit coupling.", "The remaining notes are on the crystal's structure and ground state.", "In our tests on oxides, the gap in r²SCAN with a U missed measured ones by 0.5 eV on average, and was about as often too wide as too narrow.", "r²SCAN+U can choose the wrong magnetic order, or give one to a crystal that really has none."], "caution": "Some of these results are doubtful; see the notes after them.", "values": {"neel_temperature_K": null, "mean_field_temperature_K": null, "curie_weiss_temperature_K": -2.3, "model_keeps_the_order": false, "magnon_bandwidth_meV": null, "mean_spins_with_what_they_induce_μB": {"Co": 3.0}, "chief_couplings": [{"pair": "Co–Co", "distance_Å": 3.21, "neighbours": 2, "spins": "half opposed", "J_meV": 0.53}, {"pair": "Co–Co", "distance_Å": 5.55, "neighbours": 2, "spins": "opposed", "J_meV": -0.45}, {"pair": "Co–Co", "distance_Å": 5.93, "neighbours": 2, "spins": "parallel", "J_meV": -0.18}, {"pair": "Co–Co", "distance_Å": 6.94, "neighbours": 2, "spins": "opposed", "J_meV": -0.2}]}, "structure": {"cell": {"a": 10.338, "b": 8.643, "c": 5.548, "beta": 103.12}, "sites": [["Co", "4e", 0, 0.0939, 0.25], ["Ga", "8f", 0.2115, 0.4024, 0.2643], ["Te", "4e", 0, 0.7185, 0.25], ["O", "8f", 0.1001, 0.1083, 0.6425], ["O", "8f", 0.1172, 0.2366, 0.1029], ["O", "8f", 0.1647, 0.4312, 0.558]], "relaxed_in": "r²SCAN+U (U = 2.3 eV on Co)", "starting_structure": "a calculated one from the Alexandria database"}, "ground_state": {"method": "r²SCAN+U", "program": "dft", "energy_above_hull_meV_per_atom": 59, "magnetic_order": "antiferromagnetic"}, "notes_on_the_results": {"notes": ["They are fitted to E = −Σ J e·e over pairs of unit vectors, so a positive J favours parallel spins. There are 5 couplings, out to 6.9 Å, which take in those of longer bonds. Of the couplings, 1 is too small to tell from none, and taken as none. The fit misses the energies by 0.08 meV per spin, where those energies span 1.9 meV per spin. So large a misfit could hide weak couplings that matter, so the results are rough.", "All of one atom's couplings add up to: Co +0.94 meV. In such a sum each counts as positive where it favours this order. In the model, parallel spins lie 0.77 meV per spin above this order, with the structure held.", "Cooled in UppASD, the model ends in a spiral or canted state, 0.21 meV per spin below this order. That gain is 30.5% of the cooled state's energy. In that state the Co–Co pairs at 3.21 Å that are opposed in this order have a mean cosine of +0.54, and the Co–Co pairs at 5.93 Å that are parallel in this order have a mean cosine of −0.44.", "In a classical Monte Carlo (UppASD) the cooled state orders at 2.3 K, against 5.2 K in mean field. Since that state isn't the collinear order that was calculated, neither of its temperatures is given as a value."]}, "run_times": {"this_property": ["r²SCAN+U single point, 12 runs (40 atoms, 24 k-points, spin-polarised): 14 to 23 s each on 16 vCPUs (AMD EPYC), summing to 3.6 min.", "r²SCAN+U single point, 2 runs (20 atoms, 48 k-points, spin-polarised): 20 to 28 s each on 4 vCPUs (AMD EPYC).", "UppASD, classical Heisenberg Monte Carlo temperature scan with the model's ground state (4 spins and 16 couplings per cell, supercells of some thousands of spins): 19 s on 16 vCPUs (AMD EPYC).", "Together these used 66 vCPU-minutes."]}}